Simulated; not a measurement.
{"formula": "Pb2VO2(SeO3)2Cl", "space_group": "P2_1", "property": "band gap under pressure", "method": {"name": "r²SCAN, from cells of slightly less and more volume with the shape and atoms relaxed, at 0 K", "program": "dft", "known_error": "In our tests of r²SCAN on nine mostly stiff crystals without moments, the gap's dE/d ln V was on average 1.0 eV from the measured one and its dE/dP 7 meV per GPa, though a soft crystal's error per GPa can be many times that."}, "notes": ["The slopes leave out spin–orbit coupling, which can change them.", "The remaining notes are on the crystal's structure and ground state.", "The gap in r²SCAN is typically 20 to 30% too narrow, by our tests."], "structure": {"cell": {"a": 8.404, "b": 5.297, "c": 10.774, "beta": 112.11}, "sites": [["Pb", "2a", 0.1771, 0, 0.1862], ["Pb", "2a", 0.2982, 0.4585, 0.5028], ["V", "2a", 0.3517, 0.4724, 0.94], ["Se", "2a", 0.1265, 0.963, 0.8052], ["Se", "2a", 0.4897, 0.4534, 0.2737], ["Cl", "2a", 0.1212, 0.9408, 0.4424], ["O", "2a", 0.0864, 0.4136, 0.2555], ["O", "2a", 0.1352, 0.2333, 0.8939], ["O", "2a", 0.1843, 0.7366, 0.934], ["O", "2a", 0.3268, 0.3848, 0.127], ["O", "2a", 0.3341, 0.5108, 0.7862], ["O", "2a", 0.4188, 0.709, 0.334], ["O", "2a", 0.4409, 0.2278, 0.3698], ["O", "2a", 0.4734, 0.1547, 0.969]], "relaxed_in": "r²SCAN", "starting_structure": "a measured one from the Crystallography Open Database"}, "values": {"gap_slope_with_pressure_meV_per_GPa": -79.1, "gap_slope_with_log_volume_eV": 3.1, "least_direct_gap_slope_with_log_volume_eV": 3.04, "hydrostatic_bulk_modulus_GPa": 39.1}, "ground_state": {"method": "r²SCAN", "program": "dft", "energy_above_hull_meV_per_atom": 0, "band_gap_eV": 1.6, "band_gap_with_spin_orbit_eV": 1.61, "magnetic_order": "none"}, "notes_on_the_results": {"notes": ["With 2% less and more volume (steps of 0.02 in ln V), and the shape and atoms relaxed, the pressure changes by +0.87 and −0.69 GPa, which is a bulk modulus of 39.1 GPa. Each 1% of volume changes a by 0.48%, b by 0.16% and c by 0.49%, and the angles too.", "The r²SCAN gap changes by −64 meV when squeezed and by +60 meV when stretched, so dE/d ln V is 3.10 eV and dE/dP is −79.1 meV per GPa.", "The least direct gap changes by −65 meV when squeezed and by +57 meV when stretched, so its dE/d ln V is 3.04 eV and its dE/dP is −77.6 meV per GPa."]}, "run_times": {"this_property": ["r²SCAN relaxation in a fixed cell, 9 runs (28 atoms, 96 k-points): from 32 s (1 step) to 2.5 min (6 steps) on 16 vCPUs (Intel Xeon), summing to 15 min.", "r²SCAN single point with band energies, 3 runs (28 atoms, 24 k-points, bands at 56 k-points): 23 to 39 s each on 16 vCPUs (Intel Xeon), summing to 95 s.", "Together these used 4.5 vCPU-hours."]}}